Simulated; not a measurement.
{"formula": "FeBr2", "space_group": "C2/m", "property": "an insulator's onset of absorption, refractive index and limiting solar efficiency", "method": {"name": "an absorption spectrum, starting from the crystal as relaxed in r²SCAN+U+rVV10 (U = 2.5 eV on Fe)", "program": "Our DFT code; VASP 6.6.1", "settings": {"gap": "G0W0", "wavelength": 589, "thickness": 500}, "run_in": "r²SCAN+U+rVV10", "by_quantity": ["optical gap: r²SCAN+U+rVV10 with independent particles and G₀W₀'s gap, where absorption reaches 1 per μm", "band gap: G₀W₀ from r²SCAN; by VASP", "birefringence: r²SCAN+U+rVV10 with independent particles and G₀W₀'s gap, at long wavelengths; in size", "electronic permittivity: r²SCAN+U+rVV10 with independent particles and G₀W₀'s gap; a mean over directions", "refractive index: r²SCAN+U+rVV10 with independent particles and G₀W₀'s gap, at long wavelengths; a mean over directions"], "in_general": "Direct transitions are summed as independent particles, usually on r²SCAN's bands, and all are moved by one shift, to the chosen method's least direct gap. Excitons, local fields, phonons and spin–orbit coupling are left out. Abbe numbers are typically a quarter too high, and absorption near the edge is often only half the measured. Our DFT code gives the shifted dielectric function and the gap's transitions, from few k-points, since it interpolates by k·p theory. Our own scripts work out the absorption, indices, Kane energy and a film's limiting efficiency under NREL's ASTM G173 spectrum.", "caveats": ["A shift to G₀W₀'s gap, with no excitons to draw the absorption back down, tends to make the index and its dispersion too low, most where the gap is wide."]}, "notes": ["In a magnet one shift for all transitions is crude, and those within an ion's own shell, which colour many such crystals, are missing. Local fields would lower the index and the absorption most for light polarised perpendicular to its layers.", "A shift to G₀W₀'s gap, with no excitons to draw the absorption back down, tends to make the index and its dispersion too low, most where the gap is wide. Our tests of the index and the Abbe number were with HSE06's gap."], "values": {"photon_energy_at_which_absorption_reaches_1_per_μm_in_eV": 2.06, "height_of_the_onset_of_absorption_above_the_band_gap_in_eV": 0.15, "Kane_energy_of_the_transition_across_the_least_direct_gap_in_eV": 0.0, "spread_of_the_onset_of_absorption_between_polarisations_in_eV": 0.7, "absorption_coefficient_at_589_nm_in_per_μm": 0.93, "limiting_solar_efficiency_of_a_film_500_nm_thick_in_%": 18.0, "refractive_index_at_589_nm": 2.31, "refractive_index_at_589_nm_if_that_lies_below_the_direct_gap": null, "long-wave_refractive_index_by_independent_particles": 2.16, "electronic_permittivity_by_independent_particles": 4.68, "birefringence_at_589_nm": 0.138, "birefringence_at_589_nm_if_that_lies_below_the_direct_gap": null, "long-wave_birefringence_by_independent_particles": 0.118, "Abbe_number": null, "band_gap_by_G₀W₀_to_which_the_spectrum_is_moved_in_eV": "1.91 (by VASP)"}, "structure": {"cell": {"a": 6.597, "b": 3.729, "c": 6.22, "beta": 90.11}, "sites": [["Fe", "2a", 0, 0, 0], ["Br", "4i", 0.3339, 0, 0.7597]], "relaxed_in": "r²SCAN+U+rVV10 (U = 2.5 eV on Fe)", "starting_structure": "a measured one from the Crystallography Open Database"}, "notes_on_the_results": {"notes": ["Optical spectrum by independent particles, in our DFT code with r²SCAN+U+rVV10, without excitons, local fields, phonons or spin–orbit coupling. Every transition is moved down by 0.78 eV, which makes the least direct gap the same as in VASP's G₀W₀ from r²SCAN, 1.91 eV. That is also its band gap.", "The transition across r²SCAN+U+rVV10's least direct gap is forbidden or nearly so: its Kane energy 2|p|²/m is under 0.01 eV. The first one at that point whose mean Kane energy is 1 eV or more lies 1.60 eV higher.", "Averaged over polarisations, absorption reaches 1 per μm (10⁴ cm⁻¹) at 2.06 eV, which is 0.15 eV above the band gap of 1.91 eV, and 10 per μm at 3.48 eV. At 589 nm (2.10 eV) it is 0.93 per μm.", "Some polarisation reaches 1 per μm at 1.94 eV, and at 2.65 eV all of them do, a spread of 0.70 eV. The first polarisation lies along b and the last along b, 0° apart. In between, the strongest absorption falls back to 1.5 per μm, at 2.29 eV.", "Up to 9 eV, the mean ε₂ has peaks of 6.8 at 6.4 eV and 6.5 at 8.0 eV.", "With the ions held, the mean permittivity is 4.68 in the static limit, for a long-wave index of 2.16 and a birefringence of 0.118. At 589 nm the mean refractive index is 2.31 (2.22 at 7° from c, 2.35 nearly perpendicular to the bc plane and 2.36 along b), with a birefringence of 0.138. That photon's energy lies above the direct gap, so the index there is the real part of a complex one, and can change fast with the wavelength. The mean index rises by 0.0754 from 656 to 486 nm, for an Abbe number of 17.4, which doesn't count, since the crystal absorbs at or near those wavelengths.", "Sunlight (AM1.5G) offers 16.7 mA/cm² above the band gap of 1.91 eV, of which a film 500 nm thick on a mirror, with no reflection at its front, absorbs 12.2. With only the radiative loss of a perfect absorber with that gap, the film's efficiency would be 18.0%."]}, "run_times": {"this_calculation": ["Our DFT code, r²SCAN+U+rVV10 single point with band energies (6 atoms, 240 k-points, bands at 22 k-points, spin-polarised): 10 s on 16 vCPUs (AMD EPYC).", "Our DFT code, r²SCAN+U+rVV10 single point with independent-particle optics, 2 runs (6 atoms, 240 k-points, spin-polarised): 13 s (1 k-point for the optics, 23 empty bands) and 2.0 min (39 empty bands) on 16 vCPUs (AMD EPYC)."]}}